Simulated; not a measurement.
{"formula": "YGeSbO5", "space_group": "Pbca", "property": "Mössbauer parameters", "of": {"nucleus": "121Sb"}, "method": {"name": "r²SCAN", "program": "dft", "known_error": "In our tests its isomer shifts missed 16 measured ones by 0.5 mm/s on average, and its quadrupole couplings missed 83 measured ones of various elements, three of them Sb's, by 10% in the median."}, "notes": ["The parameters are for atoms at rest. Velocities are for the γ ray of 37.13 keV. The coupling is eQVzz, for the ground level's tabulated quadrupole moment Q of −543 mb (Stone, IAEA, INDC(NDS)-0833, 2021).", "The isomer shift is against InSb, from the density at the nucleus by a straight line that is fitted to the measured shifts of 16 sites. In our tests that line put InSb itself at +0.47 mm/s, and not at zero. How well it ranks similar crystals hasn't been tested.", "Spin–orbit coupling is left out, which can move the gradients at and beside Sb. In our tests it moved some heavy elements' by next to nothing, and Bi's in Bi₂Se₃ by over half.", "The remaining notes are on the crystal's structure and ground state.", "The gap in r²SCAN is typically 20 to 30% too narrow, by our tests."], "structure": {"cell": {"a": 5.301, "b": 15.16, "c": 10.972}, "sites": [["Y", "8c", 0.007, 0.052, 0.1407], ["Ge", "8c", 0.0116, 0.1, 0.5949], ["Sb", "8c", 0.057, 0.7342, 0.1525], ["O", "8c", 0.0661, 0.2018, 0.6711], ["O", "8c", 0.1404, 0.5238, 0.8116], ["O", "8c", 0.1723, 0.6252, 0.0352], ["O", "8c", 0.1934, 0.563, 0.5425], ["O", "8c", 0.2413, 0.1544, 0.2649]], "relaxed_in": "r²SCAN", "starting_structure": "a guess, made by putting other elements into another crystal's structure, and relaxing or resizing it with learned potentials"}, "values": {"sites": {"Sb": {"isomer_shift_mm_per_s": -5.48, "quadrupole_coupling_mm_per_s": 14.92, "Vzz_1e21_V_per_m2": -34.0, "asymmetry": 0.04, "Vzz_axis": "towards a neighbouring O"}}}, "ground_state": {"method": "r²SCAN", "program": "dft", "energy_above_hull_meV_per_atom": 0, "magnetic_order": "none"}, "notes_on_the_results": {"notes": ["By Löwdin's projections, Sb's valence shell holds 1.72 s and 1.82 p electrons, of which the p orbital along the axis of Vzz holds 0.78 electrons, and the two across it 0.52 each on average. These counts move charge from anions to cations, so they compare only between sites with like neighbours, and to about 0.03 electron. In our tests such counts followed large changes of a gradient, but not always those of about 10%. In a few test crystals an s electron was worth about −19 mm/s of shift, and a p electron +1."]}, "run_times": {"this_property": ["r²SCAN single point with electric field gradients (64 atoms, 48 k-points): 23 s on 16 vCPUs (AMD EPYC).", "r²SCAN single point (64 atoms, 48 k-points): 53 s on 16 vCPUs (Intel Xeon).", "Together these used 20 vCPU-minutes."]}}